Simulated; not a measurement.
{"formula": "Rb4P2S6·6H2O", "space_group": "P2_1/c", "property": "surface energy and band edges", "of": {"face": "(1 0 0)", "termination": "half a plane of H, with H at 0.27 Å, O at 0.53 Å, H at 0.64 Å, O at 1.61 Å, H at 1.86 Å, half a plane of H at 2.04 Å and Rb at 2.22 Å beneath it as cut"}, "method": {"name": "r²SCAN on a slab, with HSE06 for the band edges that are marked so", "program": "dft", "known_error": "In our tests on ten faces, ionisation energies were on average 0.4 eV off in HSE06 and 0.8 in r²SCAN, and up to 1.1 and 1.7 too low (MgO), and seven faces' affinities 0.3 and 0.4 eV off on average, and up to 0.9 and 1.2; the surface energy is untested."}, "notes": ["The cut isn't flat, but goes round some atoms.", "The slab is bare and stoichiometric. A learned potential (PET-OMat) chose its cut and starting positions, from which r²SCAN relaxed it, with its middle held. A reconstruction may have been missed.", "The remaining notes are on the crystal's structure and ground state.", "The gap in r²SCAN is typically 20 to 30% too narrow, by our tests."], "caution": "Some of these results are doubtful; see the notes after them.", "values": {"surface_energy_J_per_m2": 0.2, "ionisation_energy_eV": 4.52, "electron_affinity_eV": 0.69, "ionisation_energy_hse06_eV": 4.97, "electron_affinity_hse06_eV": 0.42, "gap_at_face_eV": 3.83, "tensile_surface_stress_averaged_over_directions_N_per_m": 0.2, "outer_atoms_move_out_from_slab_middle_A": {"H": -0.24}}, "structure": {"cell": {"a": 9.101, "b": 12.833, "c": 9.164, "beta": 114.94}, "sites": [["Rb", "4e", 0.1077, 0.1881, 0.1766], ["Rb", "4e", 0.3516, 0.6343, 0.8984], ["H", "4e", 0.2214, 0.5507, 0.4722], ["H", "4e", 0.3734, 0.6238, 0.5455], ["H", "4e", 0.3956, 0.0304, 0.1647], ["H", "4e", 0.3796, 0.1553, 0.8321], ["H", "4e", 0.4121, 0.158, 0.0141], ["H", "4e", 0.4565, 0.605, 0.2532], ["P", "4e", 0.1127, 0.5007, 0.1179], ["O", "4e", 0.2951, 0.5848, 0.5718], ["O", "4e", 0.4253, 0.1023, 0.2036], ["O", "4e", 0.4432, 0.1904, 0.9345], ["S", "4e", 0.0466, 0.0585, 0.7867], ["S", "4e", 0.1819, 0.652, 0.1584], ["S", "4e", 0.2728, 0.0914, 0.5773]], "relaxed_in": "r²SCAN", "starting_structure": "a calculated one from the Materials Project", "slab": {"atoms": 180, "thickness_A": 24.8, "surface_cell": {"a": 9.16, "b": 12.83, "gamma": 90.0}}}, "ground_state": {"method": "r²SCAN", "program": "dft", "energy_above_hull_meV_per_atom": 6, "magnetic_order": "none"}, "notes_on_the_results": {"notes": ["Relaxing moves H atoms by up to 2.3 Å, so the values are of a face that has rearranged, and may no longer end as it was cut.", "The cut breaks 3.4 Rb–S (3.38 Å) bonds per nm², besides 6.8 Rb–O (3.35 to 3.37 Å) contacts and 6.8 H···S (2.27 to 2.35 Å) and 3.4 H···O (1.83 Å) hydrogen bonds, for the two new faces together."]}, "run_times": {"this_property": ["The learned potential PET-OMat, first guess at the structure, which DFT may not use (60 atoms): 14 s on 4 vCPUs (AMD EPYC).", "The learned potential PET-OMat, screening and relaxations of candidate slabs, 4 runs: from 4.2 min (at most 128 atoms, 1 face) to 18 min (at most 200 atoms, 6 faces) on 16 vCPUs, summing to 42 min.", "r²SCAN relaxation in a fixed cell, 9 runs (4 k-points, cell with vacuum): from 47 s (120 atoms, 7 steps) to 3.2 min (120 atoms, 15 steps) on 16 vCPUs, summing to 15 min.", "r²SCAN single point, 16 runs: from 12 s (60 atoms, 18 k-points) to 1.8 min (180 atoms, 6 k-points, cell with vacuum) on 16 vCPUs, summing to 9.8 min.", "r²SCAN single point with band energies, 6 runs: from 9 s (60 atoms, 8 k-points, bands at 1 k-point) to 3.8 min (180 atoms, 6 k-points, bands at 14 k-points, cell with vacuum) on 16 vCPUs, summing to 12 min.", "HSE06 single point with band energies (60 atoms, 4 k-points, bands at 2 k-points): 34 s on 32 vCPUs (Intel Xeon).", "HSE06 single point, 4 runs (cell with vacuum): from 49 s (60 atoms, 4 k-points) to 2.2 min (120 atoms, 2 k-points) on 16 vCPUs, summing to 5.7 min.", "Together these used 23 vCPU-hours.", "These runs were for 5 cuts of its faces together."]}}